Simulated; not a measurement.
{"formula": "Li2MnO3", "space_group": "C2/m", "property": "refractive index and optical absorption", "method": {"name": "r²SCAN+U by independent particles, moved to HSE06's gap, without excitons, local fields, phonons or spin–orbit coupling", "program": "dft", "known_error": "We have no test on magnets, and in our tests on 54 other crystals with direct gaps over 1.2 eV, it missed the refractive index measured below the gap by 3% on average."}, "notes": ["In a magnet one shift for all transitions is crude, and those within an ion's own shell, which colour many such crystals, are missing.", "The onsets share the error of HSE06's gap. In our tests on 44 magnetic insulators of 3d metals, HSE06 missed the measured gap, mostly an edge of absorption, by 0.7 eV on average, and was usually too wide.", "The remaining notes are on the crystal's structure and ground state.", "In our tests on oxides, the gap in r²SCAN with a U missed measured ones by 0.5 eV on average, and was about as often too wide as too narrow.", "r²SCAN+U can choose the wrong magnetic order, or give one to a crystal that really has none."], "caution": "The crystal's structure or ground state is in some doubt; see the notes after the results.", "structure": {"cell": {"a": 4.919, "b": 8.507, "c": 5, "beta": 109.42}, "sites": [["Li", "2a", 0, 0, 0], ["Li", "2d", 0, 0.5, 0.5], ["Li", "4g", 0, 0.3389, 0], ["Mn", "4h", 0, 0.1671, 0.5], ["O", "4i", 0.2191, 0, 0.7272], ["O", "8j", 0.2461, 0.1785, 0.2761]], "relaxed_in": "r²SCAN+U (U = 1.7 eV on Mn)", "starting_structure": "a measured one from the Crystallography Open Database"}, "values": {"refractive_index_at_long_wavelengths": 2.19, "electronic_permittivity": 4.81, "refractive_index_at_589_nm": 2.28, "refractive_index_at_589_nm_by_polarisation": {"perpendicular to the ab plane": 2.17, "along b": 2.33, "along a": 2.34}, "birefringence_at_long_wavelengths": 0.148, "birefringence_at_589_nm": 0.172, "abbe_number": 18, "onset_of_direct_absorption_at_1_per_μm_eV": 4.23, "onset_above_band_gap_eV": 0.03, "onset_of_direct_absorption_at_10_per_μm_eV": 4.26, "direct_absorption_at_589_nm_per_μm": 0, "efficiency_of_an_ideal_solar_cell_0.5_μm_thick_by_direct_absorption_percent": 0.0}, "measured": ["The measured optical gap is about 2.03 eV, at an unstated temperature, from the optical absorption edge, taken here to be of the form with space group C2/m (Tamilarasan et al., Journal of Materials Chemistry C, 2015).", "A measured optical gap includes the effect of vibrations, which usually narrow it, by as much as 1 eV in the widest gaps. The exciton's binding lowers it too, and only some calculations include that. It can lie above a calculated one where the gap is indirect or forbidden, or where it is read from a Tauc plot, which depends on the kind of transition that is assumed."], "ground_state": {"method": "r²SCAN+U", "program": "dft", "energy_above_hull_meV_per_atom": 0, "magnetic_order": "antiferromagnetic", "kind_of_order_is_decided_in_this_method": false}, "notes_on_the_results": {"notes": ["Every transition is moved up by 1.25 eV, which makes the least direct gap 4.23 eV, as in HSE06. The band gap in HSE06 is 4.20 eV, and without phonons nothing is absorbed between the two.", "The transition across r²SCAN+U's least direct gap is weak: its Kane energy 2|p|²/m is 0.22 eV, as a mean over polarisations. The first transition at that point whose mean Kane energy is 1 eV or more lies 1.21 eV higher. But absorption is strong just above that gap, so the transition across the least direct gap doesn't describe the edge.", "The polarisations' onsets lie close together: their spread, from where one reaches 1 per μm to where all do, is 0.04 eV.", "Up to 11 eV, the mean ε₂, smoothed, has peaks of 9.8 at 5.8 eV and 6.1 at 7.0 eV.", "The remaining notes are on the crystal's structure and ground state.", "The magnetic order is undecided, since the lowest states are too close to rank with confidence.", "The gap depends on the order: in r²SCAN+U and on the same k-points, another state, with a net moment of 3.0 μB per formula unit, has a gap that is 0.29 eV narrower."]}, "run_times": {"this_property": ["HSE06 single point with band energies (24 atoms, 45 k-points, bands at 8 k-points, spin-polarised): 43 s on 16 vCPUs (AMD EPYC).", "r²SCAN+U single point with independent-particle optics, 2 runs (24 atoms, 256 k-points, spin-polarised): 41 s (1 k-point for the optics, 53 empty bands) and 15 min (73 empty bands) on 16 vCPUs (AMD EPYC).", "Together these used 4.3 vCPU-hours."]}}